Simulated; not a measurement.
{"subject": "A step of wet etching: the B–O bond of [B(OH)₂F–OSiH₃]⁻, attacked in water by OH⁻, with 3 further water molecules", "context": "The cluster is a free molecule that stands for one site of borosilicate glass, with no lattice to hold it. The etchant is met in TMAH, KOH and ammonia baths. Clusters and etchants are crossed systematically, so this needn't be a workable etch, and one step's rate isn't a film's etch rate.", "cluster_smiles": "O[B-:1](O)(F)[O:2][SiH3]", "etchant_smiles": "[OH-:3]", "numbered_atoms": "1 is the centre, 2 leaves it, and 3 or an atom like it attacks. Protons on N, O, S and halogens are free to move, so the names are of the starting forms.", "total_charge": -2, "method": {"search": "A learned potential (OrbMol-v2), with a correction for the solvent that we fitted to DFT, searched at random for the complexes, intermediates and saddles, with protons passing directly or by way of the other molecules. It kept only paths on which the named etchant breaks the named bond, though a water may bind the centre too, and which leave the cluster's other bonds whole. So an attack by another of the molecules, on another bond or on a capping group may be faster. Most of that search ran on a quicker network that we taught to copy the potential, which then refined the lowest. All structures are closed shells, so no path by way of radicals, or of the solid's own electrons and holes, was searched.", "structures_and_vibrations": "B3LYP-D4 in PySCF, in a C-PCM continuum of water with SMD's radii (but at least 2 Å for metals), then converged the lowest candidates, followed each saddle downhill to both its ends by relaxations in short steps, and gave the vibrations, by differences of its forces. Its basis is def2-SVP on H to F, and def2-TZVP on heavier atoms without the main groups' f functions, with diffuse functions on N, chalcogens and halogens. Every structure, vibration and energy here is from DFT or beyond. ", "energies": "Final energies are single points by PySCF, in the def2-TZVPD basis with density fitting, in SMD's continuum of water at 25 °C, with SMD18's radii for Br and I and at least 2 Å for each metal. Elements past Kr have def2's scalar-relativistic core potentials, and there is no other relativity, no spin–orbit coupling and no counterpoise correction. The second continuum is C-PCM, with 1.2 times the van der Waals radii (1.32 Å for H, and at least 2.4 Å for metals) and no surface tensions. The values in a vacuum are on the same structures. There most ions with two or more negative charges don't bind their last electrons, which only the basis holds in. CCSD(T) is a composite estimate of its basis limit in a vacuum, with ωB97M-V's solvation energy added: Hartree–Fock in quadruple zeta, MP2's correlation extrapolated from triple and quadruple zeta (both by PySCF), and Psi4's DLPNO-CCSD(T) less its local MP2 in triple zeta, with its normal cut-offs, but for a tight one on pairs and looser ones on triples. The bases are jun-cc-pV(n+d)Z for H, B to F and Al to Cl, cc-pwCVnZ for the d block, and aug-cc-pwCVnZ less its highest diffuse shell for the heavier p block, with core potentials from Cu on. The d block's outer cores and the heavier p block's d shells are correlated, and other cores are frozen. On 14 small reactions of ours, the local approximation was 0.014 eV (0.6% of their mean size) from canonical CCSD(T) on average, and at most 0.04 eV (3%), and bound every complex a little too weakly.", "charges_and_bond_orders": "Charges, Wiberg's bond orders (both in intrinsic atomic orbitals) and frontier levels are ωB97M-V's in SMD. Atoms are numbered by their lines in that point's own structure, and angles are in degrees.", "free_energies": "A free energy adds to each method's energy the zero-point and thermal terms of a rigid rotor and harmonic oscillator, with Grimme's free-rotor entropy for soft modes, at 1 mol/L. Each state is the lowest arrangement that was found for it, with no symmetry number or entropy of conformers, so values are for one bond. Changes of conformer and of hydrogen bonds, the moves of protons away from an intermediate's centre or within the reactants' and products' complexes, and a metal's uptake of water are all taken to be fast.", "barriers_and_rates": "The barrier is the largest rise in free energy along the path, from the separate reactants, their complex, or any intermediate that is reached before that rise's top. B3LYP-D4, with estimated thermal terms, judges which minima off the path are so reached. But where such a minimum seemed deep enough to raise the barrier, and its way in lay within about 30 kJ/mol of that top, ωB97M-V at 25 °C settles it for all methods. Every method's barrier is along the path that is lowest by ωB97M-V, which needn't be its own lowest. Rates are Eyring's, with no tunnelling or recrossing. The continuum is that of pure water at 25 °C at every temperature, which is a rough stand-in for a hot or concentrated bath, and its own entropy is counted in the energy. Bringing molecules together costs a gas's entropy here, so a barrier from the separate reactants probably grows too fast with temperature, by roughly 15 kJ/mol in 100 K, and these rates give no reliable activation energy."}, "known_errors": "These calculations missed their check against measurements, in every method. On 31 measured rates of molecules in water, ωB97M-V's barriers are 13 kJ/mol (17%) off on average, which is over a hundredfold in rate. It orders 49 of 53 clearly different pairs of molecules' rates rightly, but its differences are about as far off as the measured ones are large. Against 19 etch rates of Si, Ge and their compounds, each taken as one site's barrier, it's 27 kJ/mol (30%) off, and orders only 16 of 21 clear pairs rightly, so it doesn't predict selectivities. Its 22 activation energies are 30 kJ/mol (51%) too low on average. No molecule tested an oxidation, fluoride's attack on Si, or any bond of Si or Ge but Si–O, and nothing tested HfO₂, ZrO₂, a low-k film or any III–V compound but AlN. For four reactions of fluoroborates, ωB97M-V's barriers are 16 kJ/mol (17%) off on average. Water's own path also runs in such a bath, so a barrier above water's doesn't mean that this etchant slows the step. In our own tests, three new searches in place of the one, with an earlier and less thorough way of following them up, moved 102 barriers by 4 kJ/mol (6%) on average, 13 of them by over 10, and by at most 26. Converging and vibrating the structures again in a triple-zeta basis on every atom moved 21 smaller cases' barriers by 1.2 kJ/mol (1.4%) on average, and by at most 4. The forces leave out the grid's response. Adding it, on a finer grid, moved 34 structures' free energies by 0.3 kJ/mol on average (0.4% of a typical barrier), and by at most 3.", "separate_reactants": {"about": "The zero of every level is the cluster alone at 1 mol/L, and the etchant together with its waters at 1 mol/L, each in the continuum.", "cluster": {"centre": "B2", "centre's_charge": 0.94, "centre's_neighbours": [{"atoms": "B2–O5", "group": "O(Si), which leaves", "length_ang": 1.477, "bond_order": 0.75, "charge": -0.94, "hydrogen_bonds_accepted": 0}, {"atoms": "B2–O1", "group": "OH", "length_ang": 1.452, "bond_order": 0.81, "charge": -0.83, "hydrogen_bonds_accepted": 0, "angle_from_the_leaving_atom": 112}, {"atoms": "B2–O3", "group": "OH", "length_ang": 1.452, "bond_order": 0.81, "charge": -0.83, "hydrogen_bonds_accepted": 0, "angle_from_the_leaving_atom": 112}, {"atoms": "B2–F4", "group": "F", "length_ang": 1.477, "bond_order": 0.63, "charge": -0.56, "hydrogen_bonds_accepted": 0, "angle_from_the_leaving_atom": 106}], "highest_filled_eV": -10.067, "lowest_empty_eV": 0.826}, "etchant_with_its_waters": {"molecules": "OH⁻ + 3 H₂O", "highest_filled_eV": -9.85}}, "mechanism": "dissociative: the bond breaks before the new group binds", "lowest_path_found": [{"point": "the reactants' complex", "molecules": "BSiH₅O₃F⁻ + OH⁻ + 3 H₂O", "free_energy_at_25_C_kJ_per_mol": {"ωB97M-V": 31.2, "PBE0-D3(BJ)": 32.2, "r²SCAN-D4": 27.6, "LC-ωPBE-D3(BJ)": 38.0, "CCSD(T)": 33.0, "ωB97M-V in C-PCM": 26.1}, "energy_without_thermal_terms_by_ωB97M-V_kJ_per_mol": -37.5, "centre": "B2", "centre's_charge": 0.93, "centre's_neighbours": [{"atoms": "B2–O5", "group": "O(Si), which leaves", "length_ang": 1.471, "bond_order": 0.75, "charge": -0.91, "hydrogen_bonds_accepted": 1}, {"atoms": "B2–O1", "group": "OH", "length_ang": 1.456, "bond_order": 0.8, "charge": -0.79, "hydrogen_bonds_accepted": 1, "angle_from_the_leaving_atom": 109}, {"atoms": "B2–O3", "group": "OH", "length_ang": 1.456, "bond_order": 0.8, "charge": -0.79, "hydrogen_bonds_accepted": 1, "angle_from_the_leaving_atom": 112}, {"atoms": "B2–F4", "group": "F", "length_ang": 1.466, "bond_order": 0.66, "charge": -0.54, "hydrogen_bonds_accepted": 0, "angle_from_the_leaving_atom": 107}]}, {"point": "saddle 1", "what": "Between the two ends of its descents, B2–O5 breaks.", "unstable_mode_per_cm": "236i", "that_mode_mostly_changes": ["B2–O5"], "free_energy_at_25_C_kJ_per_mol": {"ωB97M-V": 74.9, "PBE0-D3(BJ)": 74.2, "r²SCAN-D4": 63.8, "LC-ωPBE-D3(BJ)": 86.2, "CCSD(T)": 79.3, "ωB97M-V in C-PCM": 74.0}, "energy_without_thermal_terms_by_ωB97M-V_kJ_per_mol": 10.3, "centre": "B2", "centre's_charge": 0.9, "centre's_neighbours": [{"atoms": "B2–O5", "group": "O(Si), which leaves", "length_ang": 2.059, "bond_order": 0.27, "charge": -1.0, "hydrogen_bonds_accepted": 2}, {"atoms": "B2–O1", "group": "OH", "length_ang": 1.421, "bond_order": 0.87, "charge": -0.79, "hydrogen_bonds_accepted": 0, "angle_from_the_leaving_atom": 99}, {"atoms": "B2–O3", "group": "O", "length_ang": 1.341, "bond_order": 1.17, "charge": -0.91, "hydrogen_bonds_accepted": 2, "angle_from_the_leaving_atom": 103}, {"atoms": "B2–F4", "group": "F", "length_ang": 1.412, "bond_order": 0.72, "charge": -0.51, "hydrogen_bonds_accepted": 0, "angle_from_the_leaving_atom": 96}]}, {"point": "intermediate 1", "what": "an intermediate with the bond broken and nothing in its place", "molecules": "BHO₂F⁻ + SiH₃O⁻ + 4 H₂O", "free_energy_at_25_C_kJ_per_mol": {"ωB97M-V": 39.2, "PBE0-D3(BJ)": 31.7, "r²SCAN-D4": 26.0, "LC-ωPBE-D3(BJ)": 49.4, "CCSD(T)": 38.4, "ωB97M-V in C-PCM": 32.7}, "energy_without_thermal_terms_by_ωB97M-V_kJ_per_mol": -29.3, "centre": "B2", "centre's_charge": 0.94, "centre's_neighbours": [{"atoms": "B2–O5", "group": "O(Si), which leaves", "length_ang": 3.502, "bond_order": 0, "charge": -1.05, "hydrogen_bonds_accepted": 3}, {"atoms": "B2–O1", "group": "O", "length_ang": 1.316, "bond_order": 1.28, "charge": -0.95, "hydrogen_bonds_accepted": 2, "angle_from_the_leaving_atom": 87}, {"atoms": "B2–O3", "group": "OH", "length_ang": 1.379, "bond_order": 0.98, "charge": -0.81, "hydrogen_bonds_accepted": 0, "angle_from_the_leaving_atom": 42}, {"atoms": "B2–F4", "group": "F", "length_ang": 1.405, "bond_order": 0.74, "charge": -0.51, "hydrogen_bonds_accepted": 0, "angle_from_the_leaving_atom": 153}], "imaginary_modes_counted_as_real_per_cm": ["24i"]}, {"point": "saddle 2", "what": "Between the two ends of its descents, B2–O7 forms, H11 moves from O9 to O3 and H18 moves from O7 to O5.", "unstable_mode_per_cm": "248i", "that_mode_mostly_changes": ["B2–O7"], "free_energy_at_25_C_kJ_per_mol": {"ωB97M-V": 79.9, "PBE0-D3(BJ)": 73.8, "r²SCAN-D4": 63.1, "LC-ωPBE-D3(BJ)": 90.8, "CCSD(T)": 83.4, "ωB97M-V in C-PCM": 72.0}, "energy_without_thermal_terms_by_ωB97M-V_kJ_per_mol": 11.8, "centre": "B2", "centre's_charge": 0.97, "centre's_neighbours": [{"atoms": "B2–O5", "group": "O(Si), which leaves", "length_ang": 3.756, "bond_order": 0, "charge": -1.05, "hydrogen_bonds_accepted": 3}, {"atoms": "B2–O1", "group": "OH", "length_ang": 1.388, "bond_order": 0.95, "charge": -0.82, "hydrogen_bonds_accepted": 0, "angle_from_the_leaving_atom": 73}, {"atoms": "B2–O3", "group": "OH", "length_ang": 1.375, "bond_order": 1.0, "charge": -0.84, "hydrogen_bonds_accepted": 0, "angle_from_the_leaving_atom": 94}, {"atoms": "B2–F4", "group": "F", "length_ang": 1.395, "bond_order": 0.75, "charge": -0.5, "hydrogen_bonds_accepted": 0, "angle_from_the_leaving_atom": 134}, {"atoms": "B2–O7", "group": "OH₂", "length_ang": 1.994, "bond_order": 0.28, "charge": -0.73, "hydrogen_bonds_accepted": 0, "angle_from_the_leaving_atom": 40}], "other_changing_bonds": [{"atoms": "O3–H11", "length_ang": 1.027, "bond_order": 0.64}, {"atoms": "O5–H18", "length_ang": 1.545, "bond_order": 0.18}, {"atoms": "O7–H18", "length_ang": 1.025, "bond_order": 0.66}, {"atoms": "O9–H11", "length_ang": 1.541, "bond_order": 0.2}], "other_imaginary_modes_counted_as_real_per_cm": ["14i"]}, {"point": "the products' complex", "molecules": "BH₃O₃F⁻ + SiH₃O⁻ + 3 H₂O", "free_energy_at_25_C_kJ_per_mol": {"ωB97M-V": 6.7, "PBE0-D3(BJ)": 5.9, "r²SCAN-D4": 1.4, "LC-ωPBE-D3(BJ)": 13.3, "CCSD(T)": 6.1, "ωB97M-V in C-PCM": 3.7}, "energy_without_thermal_terms_by_ωB97M-V_kJ_per_mol": -62.3, "centre": "B2", "centre's_charge": 0.94, "centre's_neighbours": [{"atoms": "B2–O5", "group": "O(Si), which leaves", "length_ang": 3.611, "bond_order": 0, "charge": -1.06, "hydrogen_bonds_accepted": 3}, {"atoms": "B2–O1", "group": "OH", "length_ang": 1.454, "bond_order": 0.8, "charge": -0.81, "hydrogen_bonds_accepted": 1}, {"atoms": "B2–O3", "group": "OH", "length_ang": 1.464, "bond_order": 0.79, "charge": -0.79, "hydrogen_bonds_accepted": 1}, {"atoms": "B2–F4", "group": "F", "length_ang": 1.462, "bond_order": 0.66, "charge": -0.56, "hydrogen_bonds_accepted": 0}, {"atoms": "B2–O9", "group": "OH", "length_ang": 1.477, "bond_order": 0.76, "charge": -0.81, "hydrogen_bonds_accepted": 1}]}], "barrier": {"at_25_C_kJ_per_mol": {"ωB97M-V": 79.9, "PBE0-D3(BJ)": 74.2, "r²SCAN-D4": 63.8, "LC-ωPBE-D3(BJ)": 90.8, "CCSD(T)": 83.4, "ωB97M-V in C-PCM": 74.0}, "range_over_the_methods_kJ_per_mol": 27.0, "that_range_as_percent_of_ωB97M-V's_barrier": 34, "by_ωB97M-V_it_runs": "from the separate reactants to saddle 2", "its_parts_by_ωB97M-V_kJ_per_mol": {"energy_in_a_vacuum": 216.3, "the_continuum": -204.5, "zero_point_energy": 11.5, "thermal_enthalpy": -5.1, "minus_T_times_entropy": 61.6}, "the_same_rise_by_the_structures'_B3LYP-D4_kJ_per_mol": 72.0}, "rates": [{"celsius": 25, "barrier_by_ωB97M-V_kJ_per_mol": 79.9, "log10_of_the_rate_per_second_with_1_mol_per_L_of_etchant": {"ωB97M-V": -1.2, "PBE0-D3(BJ)": -0.2, "r²SCAN-D4": 1.6, "LC-ωPBE-D3(BJ)": -3.1, "CCSD(T)": -1.8, "ωB97M-V in C-PCM": -0.2}, "log10_of_the_dilute_rate_constant_from_the_separate_reactants_by_ωB97M-V_L_per_mol_s": -1.2}, {"celsius": 80, "barrier_by_ωB97M-V_kJ_per_mol": 91.2, "log10_of_the_rate_per_second_with_1_mol_per_L_of_etchant": {"ωB97M-V": -0.6, "PBE0-D3(BJ)": 0.3, "r²SCAN-D4": 1.8, "LC-ωPBE-D3(BJ)": -2.3, "CCSD(T)": -1.2, "ωB97M-V in C-PCM": 0.4}}], "net_reaction": {"about": "That bond's reaction with the neutral reagent, between separate molecules in the continuum with no explicit water, each at 1 mol/L but for water, which is pure. Against eight measured equilibria, ωB97M-V's net reactions are 28 kJ/mol (109%) too favourable for the four in which HF replaces a borate's OH, and 6 (47%) off on average for the rest.", "smiles": "O + O[B-](O)(F)O[SiH3] >> O[B-](O)(O)F + O[SiH3]", "free_energy_at_25_C_kJ_per_mol": {"ωB97M-V": 6.8, "PBE0-D3(BJ)": 5.8, "r²SCAN-D4": 7.7, "LC-ωPBE-D3(BJ)": 6.5, "CCSD(T)": 7.3, "ωB97M-V in C-PCM": 9.4}, "energy_without_thermal_terms_by_ωB97M-V_kJ_per_mol": 20.6}, "other_saddles_or_held_points": {"about": "These are the structures' own B3LYP-D4 energies, with no thermal terms, above the reactants' complex. None is on the paths above.", "list": [{"between": ["intermediate 1", "an intermediate with the bond broken and nothing in its place"], "is_a_saddle": true, "energy_kJ_per_mol": 36.8, "changing_bonds_ang": ["O–H 1.08", "O–H 1.40", "O–H 1.25", "O–H 1.18"]}, {"between": ["the products' complex", "an intermediate with the bond broken and nothing in its place"], "is_a_saddle": true, "energy_kJ_per_mol": 51.7, "changing_bonds_ang": ["B–O 2.07"]}]}, "starts_in_the_search": 8921, "doubts": ["With a charge of -2, the continuum's errors are likely to be much larger than usual."], "series": ["B⁻–OSiH₃, with OH or F on the centre, in which what changes is the number of F groups on the centre", "[B(OH)₂F–OSiH₃]⁻ with each etchant"], "structures_ang": {"the separate cluster": ["O 1.169 1.120 1.586", "B -0.003 0.745 0.815", "O -0.904 1.884 0.831", "F -0.665 -0.413 1.450", "O 0.344 0.319 -0.556", "Si 0.036 -1.110 -1.281", "H 1.854 0.443 1.510", "H -1.678 1.711 0.278", "H 0.567 -1.031 -2.667", "H 0.700 -2.256 -0.601", "H -1.420 -1.412 -1.364"], "the reactants' complex": ["O -0.224 -0.865 1.718", "B -1.138 -1.030 0.598", "O -0.582 -1.964 -0.371", "F -2.417 -1.551 1.088", "O -1.408 0.285 -0.004", "Si -2.542 1.369 0.470", "O 2.182 -1.927 -0.855", "O 0.300 1.087 -2.101", "O 1.732 1.126 1.507", "O 2.630 0.678 -0.939", "H 0.101 -1.718 2.037", "H -1.135 -2.024 -1.162", "H -2.221 2.662 -0.185", "H -3.911 0.965 0.057", "H -2.542 1.564 1.944", "H 1.212 -1.938 -0.699", "H 1.221 0.971 -1.706", "H -0.302 0.790 -1.387", "H 2.123 0.994 0.588", "H 1.052 0.421 1.585", "H 3.456 1.054 -1.273", "H 2.414 -0.949 -0.909"], "saddle 1": ["O -0.514 2.297 -0.124", "B 0.300 1.244 -0.621", "O -0.110 0.364 -1.546", "F 1.649 1.659 -0.628", "O 0.450 0.101 1.086", "Si 0.633 0.868 2.493", "O 2.119 -1.838 0.338", "O -2.574 -0.352 -1.569", "O 1.597 -1.371 -2.402", "O -1.820 -1.336 0.971", "H -1.449 2.062 -0.195", "H 0.911 -0.680 -2.082", "H 1.580 2.023 2.431", "H 1.170 -0.043 3.554", "H -0.648 1.413 3.042", "H 1.509 -1.116 0.662", "H -3.115 0.449 -1.525", "H -1.601 -0.021 -1.581", "H 1.074 -2.075 -2.813", "H 2.019 -1.789 -0.637", "H -2.209 -1.044 0.119", "H -0.970 -0.814 1.026"], "intermediate 1": ["O 0.594 1.872 1.473", "B 1.243 2.241 0.389", "O 1.165 1.739 -0.893", "F 2.174 3.291 0.453", "O -0.465 -0.303 -1.306", "Si -1.102 -0.525 -2.768", "O 1.342 -0.631 2.258", "O 1.142 -2.006 -0.150", "O -1.386 -1.207 2.733", "O -1.757 0.744 0.790", "H 0.527 0.974 -1.010", "H 1.348 -1.136 1.411", "H -2.592 -0.376 -2.779", "H -0.819 -1.887 -3.321", "H -0.585 0.448 -3.783", "H 1.101 0.294 1.983", "H 1.957 -2.018 -0.673", "H 0.526 -1.369 -0.638", "H -0.407 -1.120 2.712", "H -1.657 -0.551 2.046", "H -1.407 0.300 -0.030", "H -0.939 1.225 1.101"], "saddle 2": ["O 2.451 0.156 -0.387", "B 1.824 0.588 -1.548", "O 1.075 1.735 -1.663", "F 2.542 0.267 -2.700", "O -0.755 -1.230 0.490", "Si -1.226 -2.658 1.059", "O 0.453 -0.847 -1.746", "O 0.821 0.546 1.755", "O -0.163 2.576 0.420", "O -2.302 0.981 0.159", "H 0.620 2.088 -0.813", "H 1.928 0.342 0.435", "H -0.324 -3.188 2.132", "H -1.272 -3.719 0.003", "H -2.597 -2.620 1.662", "H -0.234 -0.540 -2.357", "H 0.218 -0.157 1.389", "H -0.035 -1.016 -0.860", "H -0.079 3.507 0.669", "H -1.811 0.128 0.284", "H -1.584 1.666 0.264", "H 0.451 1.395 1.355"], "the products' complex": ["O 0.366 -1.241 -0.239", "B 1.750 -0.926 -0.554", "O 2.492 -0.585 0.662", "F 2.306 -2.140 -1.148", "O -1.042 0.718 1.039", "Si -2.629 0.481 1.017", "O 0.930 0.343 2.784", "O -1.251 -1.336 -2.417", "O 1.915 0.172 -1.527", "O 0.348 2.300 -0.596", "H 3.327 -0.146 0.453", "H 1.573 0.017 2.115", "H -3.071 -0.645 1.903", "H -3.418 1.676 1.460", "H -3.147 0.142 -0.351", "H 0.120 0.506 2.224", "H -0.645 -1.317 -1.627", "H -2.032 -0.841 -2.126", "H 1.482 -0.055 -2.363", "H -0.226 1.765 0.022", "H 0.950 1.618 -0.971", "H -0.099 -0.508 0.240"]}, "run_times": ["search by a learned potential (OrbMol-v2) plus a model of solvation, 3 runs (11 to 22 atoms): 103 to 1,662 s each on 16 vCPUs (AMD EPYC).", "convergence of saddles, with the descents to their ends, by B3LYP-D4 in C-PCM water, in PySCF, 5 runs (22 atoms): 477 to 741 s each on 8 vCPUs (AMD EPYC).", "relaxation of the lowest candidates by B3LYP-D4 in C-PCM water, in PySCF, 3 runs (22 atoms): 231 to 350 s each on 8 vCPUs (AMD EPYC, Intel Xeon).", "vibrations by B3LYP-D4 in C-PCM water, in PySCF, 6 runs (22 atoms): 359 to 584 s each on 16 vCPUs (AMD EPYC, Intel Xeon).", "def2-TZVPD single points in PySCF, in four functionals in SMD water, and in ωB97M-V also in C-PCM and a vacuum, 13 runs (3 to 22 atoms): 18 to 696 s each on 4 vCPUs (AMD EPYC, Intel Xeon).", "relaxation of the lowest candidates by B3LYP-D4 in C-PCM water, in PySCF, 5 runs (3 to 11 atoms): 17 to 311 s each on 4 vCPUs (AMD EPYC).", "vibrations by B3LYP-D4 in C-PCM water, in PySCF, 5 runs (3 to 11 atoms): 7 to 147 s each on 4 vCPUs (AMD EPYC).", "search by a learned potential (OrbMol-v2) plus a model of solvation, 3 runs (3 to 8 atoms): 10 to 34 s each on 4 vCPUs (AMD EPYC)."]}